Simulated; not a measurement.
{"formula": "ThPSe", "space_group": "P4/nmm", "property": "plasma frequency and Fermi velocity", "method": {"name": "r²SCAN", "program": "The DFT code and BoltzTraP2 26.3.1", "known_error": "In our tests on 28 metals, its plasma frequencies missed the measured ones by 13% in the median and were mostly too high, most of all in the magnets Fe and FeSn, at 1.7 and 2.6 times the measured."}, "notes": ["BoltzTraP2 interpolated the bands from 6336 irreducible k-points. The sums over the Fermi surface are at 300 K, without spin–orbit coupling. The plasma frequency is Drude's, unscreened. All electrons are taken to have one mean free path λ, which isn't calculated. Correlations that make electrons heavier are left out.", "The remaining notes are on the crystal's structure and ground state.", "A real form can lie above another if it is made at high pressure or temperature. DFT can also misrank two forms, as r²SCAN puts rutile above anatase, and hcp Co above bcc."], "values": {"plasma_frequency_eV": 4.7, "rms_fermi_velocity_1e5_m_per_s": 9.3, "resistivity_times_mean_free_path_1e-16_ohm_m2": 21.4, "lowest_plasma_frequency_eV": 0.92, "highest_plasma_frequency_eV": 5.72, "resistivity_times_mean_free_path_along_best_axis_1e-16_ohm_m2": 14.6, "resistivity_times_mean_free_path_along_worst_axis_1e-16_ohm_m2": 311}, "structure": {"origin_choice": 2, "cell": {"a": 4.094, "c": 8.398}, "sites": [["Th", "2c", 0.25, 0.25, 0.2504], ["P", "2a", 0.75, 0.25, 0], ["Se", "2c", 0.25, 0.25, 0.6311]], "relaxed_in": "r²SCAN", "starting_structure": "a calculated one from the Materials Project"}, "ground_state": {"method": "r²SCAN", "program": "dft", "energy_above_hull_meV_per_atom": 53, "magnetic_order": "none"}, "notes_on_the_results": {"notes": ["The plasma frequency is 5.72 eV in the ab plane and 0.92 along c, with a root mean square of 4.70. On their own k-mesh, these sums have 0.23 states per eV and atom at the Fermi level.", "The resistivity times λ is 14.6 × 10⁻¹⁶ Ω m² in the ab plane and 311 along c, with a harmonic mean of 21.4.", "The remaining notes are on the crystal's structure and ground state.", "The crystal lies 53 meV per atom above another structure of this formula, one from our own calculations in space group P2_1/c."]}, "run_times": {"this_property": ["r²SCAN single point with band energies, 2 runs (6 atoms, 294 k-points): 13 s (bands at 65 k-points) and 15 s (bands at 147 k-points) on 4 vCPUs (AMD EPYC).", "r²SCAN single point with band energies, 11 runs (6 atoms, 294 k-points): from 6 s (bands at 354 k-points) to 33 s (bands at 2,312 k-points) on 16 vCPUs (AMD EPYC), summing to 3.1 min.", "BoltzTraP2, band interpolation and Boltzmann transport, 5 runs (6 atoms): from 5 s (3 bands, 65 irreducible k-points) to 57 s (4 bands, 2,312 irreducible k-points) on 4 vCPUs (AMD EPYC), summing to 87 s.", "BoltzTraP2, band interpolation and Boltzmann transport (6 atoms, 4 bands, 6,336 irreducible k-points): 3.3 min on 32 vCPUs (AMD EPYC).", "Together these used 2.7 vCPU-hours."]}}